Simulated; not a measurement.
{"formula": "BaBiO3", "space_group": "C2/m", "property": "effective masses", "method": {"name": "r²SCAN without spin–orbit coupling or phonons, as the bare bands' conductivity masses, averaged over each edge's carriers at 300 K", "program": "The DFT code and BoltzTraP2 26.3.1"}, "notes": ["A carrier's mass is the harmonic mean over directions.", "The distance to the next band is the least at one k-point, among the states within 0.1 eV of the edge.", "Spin–orbit coupling on its heavy atoms can change the masses markedly.", "Coordinates of k are in the reciprocal axes of the conventional cell."], "caution": "Some of these results are doubtful; see the notes after them.", "structure": {"cell": {"a": 10.641, "b": 6.15, "c": 6.207, "beta": 125.33}, "sites": [["Ba", "4i", 0.2489, 0, 0.7425], ["Bi", "2a", 0, 0, 0], ["Bi", "2d", 0, 0.5, 0.5], ["O", "4i", 0.2606, 0, 0.1886], ["O", "8j", 0.0396, 0.2577, 0.3011]], "relaxed_in": "r²SCAN", "starting_structure": "a calculated one from the Open Quantum Materials Database"}, "values": {"electron_mass_mₑ": 0.25, "electron_masses_by_direction_mₑ": {"at 9° from the normal to the ab plane": 0.16, "at 9° from a": 0.32, "along b": 0.37}, "electron_density_of_states_mass_mₑ": 0.32, "effective_density_of_conduction_states_at_300_K_per_cm3": 4.5e+18, "conduction_bottom_at": "zone-boundary point k = (0, 0, 0.5)", "distance_to_the_next_conduction_band_eV": 4.22, "hole_mass_mₑ": 0.66, "hole_masses_by_direction_mₑ": {"along b": 0.48, "at 2° from c": 0.49, "at 2° from the normal to the bc plane": 2.4}, "hole_density_of_states_mass_mₑ": 2.8, "effective_density_of_valence_states_at_300_K_per_cm3": 1.2e+20, "valence_top_at": "near k = (0, 0.49, 0.5)", "distance_to_the_next_valence_band_eV": 1.44}, "ground_state": {"method": "r²SCAN", "program": "dft", "energy_above_hull_meV_per_atom": 0, "magnetic_order": "none"}, "notes_on_the_results": {"notes": ["The gap of these bands, 0.29 eV, is well under HSE06's with spin–orbit coupling, 0.59, so a light band's mass is probably too light.", "The remaining notes are on the crystal's structure and ground state.", "The crystal's relaxation began in space group P-1 with 10 atoms in the primitive cell, and ended within 0.03 Å of the higher symmetry of space group C2/m.", "In r²SCAN, a gap as narrow as this crystal's is often half the real one, or less."], "on_the_method": {"known_error": "These bands' gap is far from HSE06's, which our tests don't cover, and a light band's mass can then be off by a factor of two or more."}}, "run_times": {"this_property": ["r²SCAN single point with band energies, 5 runs (10 atoms, 5×5×5 k-mesh): from 7 s (bands at 172 k-points) to 11 s (bands at 320 k-points) on 16 vCPUs (AMD EPYC), summing to 50 s.", "r²SCAN single point with band energies (10 atoms, 5×5×5 k-mesh, bands at 1 k-point): 14 s on 4 vCPUs (AMD EPYC).", "BoltzTraP2, band interpolation and Boltzmann transport (10 atoms, 2 bands, 690 irreducible k-points): 10 s on 4 vCPUs (Intel Xeon).", "Together these used 15 vCPU-minutes."]}}